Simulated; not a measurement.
{"formula": "C14H18N4O2S2Si", "space_group": "C2", "property": "Bader charges", "method": {"name": "r²SCAN+rVV10, with Bader's analysis of the density", "program": "our DFT code", "known_error": "In our tests on over 100 crystals, our DFT code's and VASP's mean charges of an element differed by 0.01 e in the median, and by about 0.3 e at most, in perchlorates, where our DFT code's match a calculation with all the electrons."}, "notes": ["Sites are numbered by element in the order of the structure's list, and are given only where an element's atoms differ by 0.05 e or more.", "A Bader charge is not an oxidation state: in a salt it's usually smaller, and in an alloy it also counts how the atoms share the space.", "Our own script averages the atoms' charges, and gives any maximum of the density on a bond between two like atoms of a non-metal or metalloid to those atoms.", "The remaining notes are on the crystal's structure and ground state.", "In a crystal of molecules, the gap in r²SCAN+rVV10 was typically 35 to 45% narrower than by G₀W₀ in our tests."], "structure": {"cell": {"a": 13.348, "b": 8.528, "c": 8.763, "beta": 122.83}, "sites": [["N", "4c", 0.0573, 0, 0.9216], ["N", "4c", 0.1398, 0.8386, 0.2256], ["H", "4c", 0.0324, 0.4769, 0.6855], ["H", "4c", 0.0477, 0.2485, 0.905], ["H", "4c", 0.0489, 0.2031, 0.6667], ["H", "4c", 0.1318, 0.8309, 0.654], ["H", "4c", 0.1353, 0.1694, 0.127], ["H", "4c", 0.1526, 0.5582, 0.679], ["H", "4c", 0.155, 0.0884, 0.6531], ["H", "4c", 0.1767, 0.4758, 0.8838], ["H", "4c", 0.1973, 0.1914, 0.8539], ["Si", "2a", 0, 0.8374, 0], ["C", "4c", 0.054, 0.1532, 0.9924], ["C", "4c", 0.0899, 0.697, 0.8149], ["C", "4c", 0.0924, 0.9845, 0.8081], ["C", "4c", 0.103, 0.8356, 0.7478], ["C", "4c", 0.1154, 0.5438, 0.7622], ["C", "4c", 0.1253, 0.1244, 0.7414], ["C", "4c", 0.2135, 0.8535, 0.381], ["O", "4c", 0.0576, 0.6881, 0.9307], ["S", "4c", 0.1843, 0.3763, 0.4093]], "relaxed_in": "r²SCAN+rVV10", "starting_structure": "a measured one from the Crystallography Open Database"}, "values": {"mean_charges_e": {"N": -1.56, "H": 0.06, "Si": 3.3, "C": 0.29, "O": -1.36, "S": 0.28}, "charges_of_unlike_sites_e": {"N1": -1.5, "N2": -1.63, "C1": 0.35, "C2": 0.67, "C3": 0.61, "C4": -0.01, "C5": -0.04, "C6": -0.03, "C7": 0.51}, "mean_basin_volumes_Å3": {"N": 14.5, "H": 6.4, "Si": 2.6, "C": 9.8, "O": 14.8, "S": 33.3}}, "ground_state": {"method": "r²SCAN+rVV10", "program": "our DFT code", "energy_above_hull_meV_per_atom": 208, "magnetic_order": "none"}, "notes_on_the_results": {"notes": ["The basins leave out 2% of the cell, where the density is under 0.001 electrons per bohr³."]}, "run_times": {"this_property": ["Our DFT code, r²SCAN+rVV10 single point with Bader charges (41 atoms, 100 k-points): 36 s on 16 vCPUs (AMD EPYC)."]}}